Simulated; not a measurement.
{"formula": "PbS", "space_group": "P2_1/m", "property": "band gap under pressure", "method": {"name": "r²SCAN+rVV10, from cells of slightly less and more volume with the shape and atoms relaxed, at 0 K", "program": "dft", "known_error": "In our tests of r²SCAN on nine mostly stiff crystals without moments, the gap's dE/d ln V was on average 1.0 eV from the measured one and its dE/dP 7 meV per GPa, though a soft crystal's error per GPa can be many times that."}, "notes": ["The slopes leave out spin–orbit coupling, which can change them."], "caution": "The crystal's structure or ground state is in some doubt; see the notes after the results.", "structure": {"cell": {"a": 5.869, "b": 3.979, "c": 9.98, "beta": 88.99}, "sites": [["Pb", "2e", 0.2372, 0.25, 0.1182], ["Pb", "2e", 0.7607, 0.25, 0.394], ["S", "2e", 0.0674, 0.25, 0.8452], ["S", "2e", 0.2476, 0.25, 0.4156]], "relaxed_in": "r²SCAN+rVV10", "starting_structure": "a calculated one from the Open Quantum Materials Database"}, "values": {"gap_slope_with_pressure_meV_per_GPa": -130, "gap_slope_with_log_volume_eV": 3.36, "least_direct_gap_slope_with_log_volume_eV": 3.08, "hydrostatic_bulk_modulus_GPa": 25.9}, "measured": ["Measured on PbS (Fm-3m): bulk modulus 52.9 GPa.", "Measured on PbS (Fm-3m): pressure slope of the gap -91.5 meV/GPa (conduction minimum at L).", "Measured on PbS (Fm-3m): pressure slope of the gap -91 meV/GPa (295 K, direct gap, optical absorption edge)."], "ground_state": {"method": "r²SCAN+rVV10", "program": "dft", "energy_above_hull_meV_per_atom": 98, "band_gap_eV": 0.92, "band_gap_with_spin_orbit_eV": 0.82, "magnetic_order": "none"}, "notes_on_the_results": {"notes": ["With 2% less and more volume (steps of 0.02 in ln V), and the shape and atoms relaxed, the pressure changes by +0.55 and −0.48 GPa, which is a bulk modulus of 25.9 GPa. Each 1% of volume changes a by 0.33%, b by 0.21% and c by 0.44%, and the angles too.", "The r²SCAN+rVV10 gap changes by −65 meV when squeezed and by +69 meV when stretched, so dE/d ln V is 3.36 eV and dE/dP is −129.6 meV per GPa.", "The least direct gap changes by −60 meV when squeezed and by +63 meV when stretched, so its dE/d ln V is 3.08 eV and its dE/dP is −118.8 meV per GPa.", "The remaining notes are on the crystal's structure and ground state.", "The crystal lies 98 meV per atom above another structure of this formula, a measured one (COD 9013402) in space group Fm-3m.", "Spin–orbit coupling narrows the gap in r²SCAN+rVV10 little, if at all. In our tests on such compounds of Pb, Bi or Po, that gap was typically 20 to 30% narrower than HSE06's, which may itself be too wide."]}, "run_times": {"this_property": ["r²SCAN+rVV10 relaxation in a fixed cell, 7 runs (8 atoms, 168 k-points): from 6 s (1 step) to 16 s (5 steps) on 16 vCPUs (Intel Xeon), summing to 80 s.", "r²SCAN+rVV10 single point with band energies, 3 runs (8 atoms, bands at 45 k-points): from 12 s to 15 s (both of those: 96 k-points) on 4 vCPUs (Intel Xeon), summing to 39 s.", "Together these used 24 vCPU-minutes."]}}